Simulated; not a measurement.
{"formula": "Mg3Te4O11", "space_group": "P-1", "property": "Bader charges", "method": {"name": "r²SCAN, with Bader's analysis of the density", "program": "our DFT code", "known_error": "In our tests on over 100 crystals, our DFT code's and VASP's mean charges of an element differed by 0.01 e in the median, and by about 0.3 e at most, in perchlorates, where our DFT code's match a calculation with all the electrons."}, "notes": ["Sites are numbered by element in the order of the structure's list, and are given only where an element's atoms differ by 0.05 e or more.", "A Bader charge is not an oxidation state: in a salt it's usually smaller, and in an alloy it also counts how the atoms share the space.", "Our own script averages the atoms' charges, and gives any maximum of the density on a bond between two like atoms of a non-metal or metalloid to those atoms.", "The values leave out spin–orbit coupling.", "The remaining notes are on the crystal's structure and ground state.", "The gap in r²SCAN is typically 20 to 30% too narrow, by our tests."], "values": {"mean_charges_e": {"Mg": 1.77, "Te": 2.35, "O": -1.34}, "charges_of_unlike_sites_e": {"Te1": 2.32, "Te2": 2.33, "Te3": 2.35, "Te4": 2.39, "O1": -1.32, "O2": -1.32, "O3": -1.37, "O4": -1.33, "O5": -1.37, "O6": -1.3, "O7": -1.33, "O8": -1.3, "O9": -1.38, "O10": -1.32, "O11": -1.36}, "mean_basin_volumes_Å3": {"Mg": 5.2, "Te": 18.0, "O": 15.2}}, "structure": {"cell": {"a": 8.2, "b": 8.46, "c": 8.955, "alpha": 63.66, "beta": 69.16, "gamma": 71.38}, "sites": [["Mg", "2i", 0.0365, 0.2979, 0.3393], ["Mg", "2i", 0.4205, 0.5315, 0.3548], ["Mg", "2i", 0.4589, 0.1542, 0.0904], ["Te", "2i", 0.1693, 0.8738, 0.2304], ["Te", "2i", 0.1958, 0.5853, 0.9466], ["Te", "2i", 0.2477, 0.22, 0.7577], ["Te", "2i", 0.3062, 0.9409, 0.5506], ["O", "2i", 0.0836, 0.8756, 0.6657], ["O", "2i", 0.1067, 0.4941, 0.8346], ["O", "2i", 0.1608, 0.6712, 0.4409], ["O", "2i", 0.2119, 0.1895, 0.4873], ["O", "2i", 0.2582, 0.366, 0.1208], ["O", "2i", 0.2856, 0.9906, 0.2898], ["O", "2i", 0.338, 0.1101, 0.9524], ["O", "2i", 0.3506, 0.9763, 0.7484], ["O", "2i", 0.3661, 0.7301, 0.1306], ["O", "2i", 0.4098, 0.6143, 0.7773], ["O", "2i", 0.4263, 0.3483, 0.5992]], "relaxed_in": "r²SCAN", "starting_structure": "a calculated one from the Alexandria database"}, "ground_state": {"method": "r²SCAN", "program": "our DFT code", "energy_above_hull_meV_per_atom": 71, "magnetic_order": "none"}, "run_times": {"this_property": ["Our DFT code, r²SCAN single point with Bader charges (36 atoms, 80 k-points): 43 s on 16 vCPUs (Intel Xeon)."]}}